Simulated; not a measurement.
{"formula": "CeCo2Cl8", "space_group": "C2/c", "property": "altermagnetism and spin splitting", "method": {"name": "r²SCAN+U+rVV10 (U = 2.3 eV on Co)", "program": "dft", "known_error": "Its classing of a given order agreed with a second analysis for all 137 antiferromagnets in our tests, and r²SCAN overstated the largest splitting by 40% in the one metal that we set against photoemission (Yang et al., arXiv:2405.12575)."}, "notes": ["These values belong to the calculated collinear order, which may well not be the real one, and another order would have others.", "The remaining notes are on the crystal's structure and ground state.", "In our tests on five chlorides and bromides, the gap in r²SCAN with a U was up to 1.5 eV too narrow.", "r²SCAN+U+rVV10 can choose the wrong magnetic order, or give one to a crystal that really has none."], "caution": "The crystal's structure or ground state is in some doubt; see the notes after the results.", "values": {"is_altermagnet": true, "largest_spin_moment_within_a_sphere_μB": 2.67, "wave_type": "d", "mean_splitting_in_the_top_1_eV_of_filled_states_eV": 0.027, "mean_splitting_in_the_bottom_1_eV_of_empty_states_eV": 0.001, "largest_splitting_in_those_filled_states_eV": 0.129, "is_clearly_below_other_sorts_of_order": false, "best_other_order_less_best_altermagnet_meV_per_magnetic_atom": -0.2}, "structure": {"cell": {"a": 15.549, "b": 6.264, "c": 13.399, "beta": 128.86}, "sites": [["Ce", "4e", 0, -0.2487, 0.25], ["Co", "8f", 0.001, 0.2503, 0.4381], ["Cl", "8f", 0.1258, 0.446, 0.2684], ["Cl", "8f", 0.1075, 0.0719, 0.6503], ["Cl", "8f", 0.1086, 0.574, 0.5079], ["Cl", "8f", 0.1272, 0.0562, 0.415]], "relaxed_in": "r²SCAN+U+rVV10 (U = 2.3 eV on Co)", "starting_structure": "a calculated one from the Alexandria database"}, "ground_state": {"method": "r²SCAN+U+rVV10", "program": "dft", "energy_above_hull_meV_per_atom": 48, "magnetic_order": "antiferromagnetic", "kind_of_order_is_decided_in_this_method": false}, "notes_on_the_results": {"notes": ["In the calculated order, spins are parallel out to 3.55 Å, and opposed in all of the Co–Co pairs at 5.02 Å and in none at 6.26 Å. The real crystal's pattern can be another.", "It is an altermagnet, of d-wave type. No translation or inversion takes one spin's atoms to the other's, but a twofold rotation does. So the two spins' bands are split, with a sign that changes across two surfaces through Γ. Of the orders that were searched, the best that isn't an altermagnet lies within 1 meV per Co of it, which is too close to rank. That compares the best order of each sort on the structure and k-points of the search's rougher runs, and so leaves out what each gains by relaxing. An order that alternates from cell to cell is no altermagnet. For each of the 5 distinct ways to double the cell, the one that is most like this order was also run, with no atom moved from this order's own relaxed structure. The lowest of those, which alternates across the (1 0 −1) planes, lies within 1 meV per Co of it, which is too close to rank. The energy that is given for the best other order counts the lowest of the doubled cells too.", "The splittings leave out spin–orbit coupling, and are between each band and the same band of the other spin at its k-point. A mean splitting is over a mesh of 251 k-points that is skewed to keep off the planes where symmetry allows no splitting. The largest splitting found in the top 1 eV of the filled states is 0.13 eV, between −0.67 and −0.54 eV from the valence top, at a point near k = (0.39, 0.53, −0.22). Bands are paired in order of energy, which understates a splitting where they cross. Here k is in the reciprocal axes of the conventional cell.", "The remaining notes are on the crystal's structure and ground state.", "The crystal's relaxation moved far from the starting structure.", "The magnetic order is undecided, since the lowest states are too close to rank with confidence."]}, "run_times": {"this_property": ["r²SCAN+U+rVV10 single point with band energies (22 atoms, 72 k-points, bands at 125 k-points, spin-polarised): 3.6 min on 16 vCPUs (Intel Xeon).", "r²SCAN+U+rVV10 single point, 6 runs (spin-polarised): from 88 s to 4.4 min (both of those: 44 atoms, 24 k-points) on 16 vCPUs, summing to 17 min.", "Together these used 5.6 vCPU-hours."]}}